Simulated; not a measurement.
{"material": "amorphous SiO₂/largely crystalline HfO₂ with an oxide layer of Th, at 3.6×10¹⁴ cations/cm²", "family": "thinner and thicker dipole layers between amorphous silica and largely crystalline hafnia", "design": {"dopant": "Th", "codopant": null, "share": 50, "cations": 4}, "added_cations_1e14_per_cm2": {"Th": 3.63}, "method": "Learned potentials made this structure. NEP89 quenched the two films, and PET-MAD relaxed them, and then, with every mass set to 25 u, melted the middle of the stack at 5000 K, held it at 3200 K for 4.5 ps, cooled it to 1400 K in 9 ps and then to 100 K, and relaxed it. r²SCAN at 500 eV (PAW, Γ point, dipole correction) then relaxed it for up to 12 steps, towards 0.12 eV/Å. Atoms tagged 0 stayed where the potentials put them, and those tagged 2 moved as one body. The undoped stacks' and crystalline oxides' values were calculated beforehand in the DFT code, with the same PAW files. A threshold shift is the vacuum step of a blank, which is the same stack with a layer of HfO₂, less this stack's. The blank's layer has as many cations as this one. What HSE06 adds to the blank is taken from a blank with eight. No cell was tested for whether bonds still join the silica to the hafnia.", "check_against_measurements": "At this dose the method failed its check. With La, Al and Y, mean shifts from the blank were 0.165 V off, where predicting no shift gives 0.166, though the three came out in the measured order. From the stack with no layer, which wasn't the check's zero, they were 0.05 V off. The measured values were interpolated or scaled from other doses, and the other elements and quantities are unchecked at this one. No measured shift was compared for Th.", "limits": "There is no silicon channel, gate metal or fixed charge, and the layer was put at the interface by hand. The potentials have no explicit long-range electrostatics. PET-MAD's energies favour large dipoles more than r²SCAN's do, so it probably exaggerates differences between layers. The slab's free faces can set its gap. The melt's height is fixed by an assumed volume for each oxide, which the added thickness mostly repeats.", "note": "This is one small glass. Its step scatters from glass to glass by 0.6 to 1.2 V, depending on the layer, so only the mean of many is a prediction. A state's shares are as the DFT code divides it among the atoms, and another division would give other shares.", "zero_of_the_shifts": "The blank only adds HfO₂ to HfO₂, which should shift nothing, yet its vacuum step lies 0.21 ± 0.05 V from that of the stack with no layer, for an unknown cause. So the zero of these shifts is unsure by about that much, and those from the blank were mostly more negative than the measured ones.", "threshold_shift_of_all_cells_V": {"mean": -0.391, "standard_error": 0.071, "cells": 128, "mean_from_the_stack_with_no_layer": -0.178}, "r2SCAN": {"vacuum_step_hafnia_less_silica_eV": -1.446, "slab_gap_eV": 3.87, "highest_filled_state_shares": {"O": 0.93, "Si": 0.0, "Hf": 0.05, "Th": 0.02}, "lowest_empty_state_shares": {"O": 0.42, "Si": 0.0, "Hf": 0.54, "Th": 0.04}, "threshold_shift_V": -0.001, "largest_force_left_eV_per_angstrom": 0.063, "dopants": {"Th": {"effective_coordination_number": 5.5, "oxygen_bond_angstrom": 2.322, "share_of_its_oxygens_on_Si": 0.0, "share_of_its_oxygens_on_Hf": 1.0}}, "Si_O_Si_bridges": 45, "oxygens_on_one_Si": 6, "O_O_bonds": 0}, "structure_from_the_learned_potentials": {"cell_angstrom": [10.5, 10.5, 28.0], "elements": "O Si O O O O Si O O O Si O O Si O O Si Si Si O O Si O O O Si Si O Si O O O Si O O Si Si O O Si O Si O Si O O O O Si Si O O Si O O Si O O Si O O O O O O O Si O O O Si O O O Hf O O O O O Hf O O Hf O O Hf O O O Hf O O O Hf O O O Hf O Hf O O O O O O O O O O O Hf O O Hf Hf Hf O O Hf O O Hf Hf Hf Hf Hf Hf Hf O O O Hf Hf Hf O O O O O O Hf O O O O Th O O Th O Th Th O O", "tags": "010010001011001101110100101100110100100110001000000100100001011101101111112212221112112212212112212111222112122222112122222121222111111121111212111111111111", "positions_angstrom": [[7.891, 5.193, 6.413], [9.34, 1.778, 10.455], [6.822, 0.282, 8.143], [1.609, 0.13, 8.093], [1.772, 1.988, 10.309], [0.536, 1.276, 5.972], [8.693, 3.921, 7.077], [8.406, 7.182, 8.114], [2.055, 7.058, 12.98], [0.491, 7.145, 8.007], [8.85, 4.66, 10.184], [7.812, 1.729, 9.956], [2.058, 3.404, 5.463], [9.74, 7.282, 9.053], [9.661, 6.097, 10.204], [7.089, 8.819, 9.917], [4.563, 2.6, 8.352], [2.262, 7.93, 11.654], [3.741, 1.013, 14.083], [7.329, 4.841, 10.681], [5.439, 8.671, 7.846], [9.962, 9.382, 11.246], [3.94, 5.146, 5.324], [1.858, 6.798, 5.734], [2.568, 4.695, 9.666], [4.308, 0.776, 6.023], [6.003, 5.613, 11.246], [0.959, 8.964, 11.668], [6.03, 9.64, 8.997], [7.02, 7.79, 5.94], [6.152, 9.499, 12.272], [5.384, 6.812, 16.881], [7.302, 1.797, 8.409], [9.802, 8.74, 9.762], [4.41, 7.724, 5.578], [0.564, 7.515, 6.41], [7.157, 8.498, 11.489], [9.622, 7.086, 5.782], [4.414, 2.258, 5.274], [2.77, 3.303, 10.521], [3.63, 8.765, 11.854], [1.221, 1.483, 8.896], [6.127, 2.892, 8.449], [3.434, 6.524, 6.06], [4.788, 2.192, 14.539], [3.928, 3.719, 7.397], [5.436, 10.142, 5.666], [4.317, 1.161, 7.615], [8.194, 6.815, 6.534], [3.628, 3.622, 5.808], [8.135, 2.38, 7.125], [1.51, 0.53, 17.013], [0.884, 2.815, 6.392], [3.536, 6.479, 7.67], [10.121, 1.43, 9.086], [1.424, 10.497, 6.472], [8.848, 4.271, 8.638], [2.868, 0.084, 5.735], [5.616, 8.594, 6.229], [9.522, 3.346, 10.982], [0.703, 9.109, 6.153], [6.661, 7.013, 11.827], [2.727, 3.513, 12.08], [4.935, 10.216, 10.07], [10.112, 3.799, 6.304], [4.12, 2.67, 9.885], [3.386, 6.084, 9.331], [1.507, 2.741, 7.908], [4.884, 5.937, 10.063], [8.678, 8.721, 12.113], [4.689, 9.94, 11.669], [2.515, 7.198, 10.194], [0.003, 2.611, 17.09], [3.213, 4.606, 14.527], [10.163, 0.782, 21.196], [8.415, 10.166, 20.909], [10.008, 1.086, 19.141], [6.663, 9.844, 22.721], [8.414, 7.442, 20.717], [8.411, 2.192, 20.71], [1.767, 3.431, 13.807], [2.219, 1.504, 14.215], [5.144, 1.402, 17.275], [4.912, 8.696, 22.298], [10.325, 6.286, 18.956], [5.282, 4.16, 16.559], [1.412, 8.698, 22.302], [1.411, 4.919, 20.912], [6.858, 3.542, 18.525], [4.912, 10.167, 20.907], [8.412, 3.443, 22.296], [2.267, 3.748, 18.05], [8.413, 4.917, 20.91], [5.454, 4.818, 12.524], [0.431, 4.805, 17.548], [3.164, 2.151, 22.666], [3.167, 7.402, 22.674], [9.864, 8.993, 18.46], [6.662, 6.031, 21.201], [3.142, 1.241, 18.987], [6.508, 1.376, 15.712], [8.086, 7.252, 16.905], [4.91, 4.918, 20.911], [6.659, 7.403, 22.669], [6.661, 2.151, 22.664], [0.717, 4.462, 15.533], [10.156, 2.234, 14.36], [4.908, 7.443, 20.714], [0.384, 4.772, 13.188], [4.91, 2.192, 20.71], [10.159, 2.15, 22.669], [1.412, 10.168, 20.909], [3.162, 0.782, 21.195], [1.409, 7.445, 20.72], [9.685, 6.678, 14.483], [8.751, 2.706, 18.446], [8.414, 8.695, 22.3], [10.2, 0.98, 15.857], [3.161, 9.844, 22.722], [1.409, 2.195, 20.712], [4.911, 3.443, 22.296], [10.164, 9.842, 22.725], [10.16, 7.4, 22.678], [1.105, 6.262, 14.54], [10.162, 6.033, 21.204], [1.231, 2.043, 18.624], [1.41, 3.445, 22.298], [6.664, 0.78, 21.194], [3.161, 6.033, 21.203], [3.493, 0.171, 17.138], [8.831, 4.521, 16.951], [6.481, 9.017, 18.734], [8.295, 1.443, 16.745], [6.873, 5.436, 17.094], [8.172, 8.05, 18.729], [4.937, 7.596, 18.568], [6.661, 4.591, 22.724], [6.707, 6.301, 19.067], [7.118, 2.946, 14.595], [10.297, 3.706, 19.192], [3.482, 8.956, 18.024], [10.162, 4.59, 22.726], [5.25, 4.25, 14.446], [3.16, 4.591, 22.726], [9.722, 9.619, 15.321], [4.154, 0.667, 12.547], [1.24, 6.667, 16.612], [8.094, 8.269, 14.903], [6.876, 10.099, 15.077], [6.954, 5.527, 14.974], [8.998, 4.244, 14.517], [3.959, 10.37, 15.219], [1.274, 7.982, 18.424], [4.556, 3.32, 18.488], [9.713, 0.5, 11.413], [3.271, 6.404, 19.099]]}, "structure_after_r2SCAN": {"cell_angstrom": [10.5, 10.5, 28.0], "elements": "O Si O O O O Si O O O Si O O Si O O Si Si Si O O Si O O O Si Si O Si O O O Si O O Si Si O O Si O Si O Si O O O O Si Si O O Si O O Si O O Si O O O O O O O Si O O O Si O O O Hf O O O O O Hf O O Hf O O Hf O O O Hf O O O Hf O O O Hf O Hf O O O O O O O O O O O Hf O O Hf Hf Hf O O Hf O O Hf Hf Hf Hf Hf Hf Hf O O O Hf Hf Hf O O O O O O Hf O O O O Th O O Th O Th Th O O", "tags": "010010001011001101110100101100110100100110001000000100100001011101101111112212221112112212212112212111222112122222112122222121222111111121111212111111111111", "positions_angstrom": [[7.891, 5.193, 6.413], [9.346, 1.798, 10.447], [6.822, 0.282, 8.143], [1.609, 0.13, 8.093], [1.773, 2.015, 10.299], [0.536, 1.276, 5.972], [8.693, 3.921, 7.077], [8.406, 7.182, 8.114], [2.25, 7.168, 12.913], [0.491, 7.145, 8.007], [8.868, 4.671, 10.177], [7.818, 1.749, 9.953], [2.058, 3.404, 5.463], [9.74, 7.282, 9.053], [9.676, 6.107, 10.203], [7.102, 8.827, 9.893], [4.563, 2.6, 8.352], [2.333, 8.035, 11.582], [3.851, 1.229, 14.036], [7.351, 4.858, 10.674], [5.439, 8.671, 7.846], [9.979, 9.408, 11.205], [3.94, 5.146, 5.324], [1.858, 6.798, 5.734], [2.583, 4.738, 9.65], [4.308, 0.776, 6.023], [6.022, 5.663, 11.179], [0.969, 8.984, 11.624], [6.03, 9.64, 8.997], [7.02, 7.79, 5.94], [6.182, 9.538, 12.258], [5.537, 7.224, 16.737], [7.302, 1.797, 8.409], [9.797, 8.754, 9.732], [4.41, 7.724, 5.578], [0.564, 7.515, 6.41], [7.165, 8.531, 11.46], [9.622, 7.086, 5.782], [4.414, 2.258, 5.274], [2.769, 3.338, 10.5], [3.621, 8.972, 11.781], [1.221, 1.483, 8.896], [6.127, 2.892, 8.449], [3.434, 6.524, 6.06], [4.884, 2.422, 14.482], [3.928, 3.719, 7.397], [5.436, 10.142, 5.666], [4.317, 1.161, 7.615], [8.194, 6.815, 6.534], [3.628, 3.622, 5.808], [8.135, 2.38, 7.125], [1.634, 0.859, 16.942], [0.884, 2.815, 6.392], [3.536, 6.479, 7.67], [10.12, 1.438, 9.076], [1.424, 10.497, 6.472], [8.848, 4.271, 8.638], [2.868, 0.084, 5.735], [5.616, 8.594, 6.229], [9.537, 3.362, 10.974], [0.703, 9.109, 6.153], [6.69, 7.045, 11.772], [2.727, 3.583, 12.049], [4.994, 10.311, 10.055], [10.112, 3.799, 6.304], [4.114, 2.689, 9.879], [3.41, 6.114, 9.311], [1.507, 2.741, 7.908], [4.93, 5.975, 9.986], [8.69, 8.759, 12.074], [4.748, 10.078, 11.656], [2.587, 7.276, 10.148], [0.121, 2.962, 16.97], [3.278, 4.762, 14.464], [10.296, 1.207, 21.071], [8.548, 10.591, 20.784], [10.135, 1.468, 19.028], [6.796, 10.269, 22.596], [8.547, 7.867, 20.592], [8.544, 2.618, 20.585], [1.783, 3.622, 13.778], [2.324, 1.706, 14.181], [5.262, 1.777, 17.189], [5.045, 9.122, 22.173], [10.43, 6.696, 18.831], [5.361, 4.554, 16.473], [1.545, 9.123, 22.177], [1.544, 5.345, 20.787], [6.959, 3.904, 18.415], [5.045, 10.592, 20.781], [8.545, 3.869, 22.171], [2.371, 4.117, 17.915], [8.546, 5.342, 20.784], [5.433, 4.904, 12.444], [0.54, 5.158, 17.434], [3.296, 2.576, 22.54], [3.3, 7.828, 22.549], [10.028, 9.374, 18.27], [6.795, 6.456, 21.075], [3.269, 1.646, 18.886], [6.647, 1.672, 15.654], [8.24, 7.566, 16.775], [5.043, 5.344, 20.785], [6.792, 7.828, 22.544], [6.794, 2.577, 22.538], [0.792, 4.781, 15.434], [10.298, 2.536, 14.295], [5.042, 7.869, 20.589], [0.447, 5.011, 13.097], [5.043, 2.618, 20.584], [10.292, 2.575, 22.543], [1.545, 10.593, 20.784], [3.295, 1.207, 21.069], [1.542, 7.871, 20.594], [9.785, 6.985, 14.37], [8.857, 3.081, 18.324], [8.547, 9.121, 22.175], [10.336, 1.272, 15.797], [3.294, 10.269, 22.597], [1.542, 2.62, 20.587], [5.044, 3.869, 22.17], [10.297, 10.268, 22.6], [10.293, 7.826, 22.553], [1.189, 6.526, 14.453], [10.295, 6.459, 21.078], [1.346, 2.418, 18.506], [1.544, 3.871, 22.173], [6.797, 1.206, 21.069], [3.294, 6.459, 21.077], [3.625, 0.55, 17.07], [8.928, 4.851, 16.835], [6.681, 9.376, 18.574], [8.429, 1.764, 16.674], [6.992, 5.809, 16.956], [8.371, 8.398, 18.582], [5.116, 7.993, 18.436], [6.794, 5.017, 22.598], [6.829, 6.669, 18.939], [7.203, 3.226, 14.512], [10.406, 4.088, 19.065], [3.634, 9.349, 17.967], [10.294, 5.016, 22.6], [5.3, 4.469, 14.386], [3.293, 5.017, 22.6], [9.838, 9.954, 15.166], [4.287, 0.843, 12.516], [1.375, 6.995, 16.493], [8.205, 8.579, 14.78], [7.001, 10.432, 14.972], [7.058, 5.824, 14.848], [9.062, 4.542, 14.399], [4.071, 10.596, 15.18], [1.445, 8.332, 18.291], [4.664, 3.736, 18.399], [9.726, 0.519, 11.397], [3.427, 6.789, 18.969]]}, "run_times": ["melt and quench of 2 cells with the learned potential PET-MAD, 64 runs (156 atoms): 2,173 to 4,870 s each on 4 vCPUs (AMD EPYC, Intel Xeon).", "r²SCAN relaxation, 128 runs (156 atoms): 116 to 802 s each on 16 vCPUs (AMD EPYC, Intel Xeon).", "HSE06 single point, 4 runs (156 atoms): 356 to 681 s each on 16 vCPUs (AMD EPYC, Intel Xeon)."]}